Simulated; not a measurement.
{"formula": "CsBrF", "space_group": "I4/mmm", "property": "large polarons", "method": {"name": "r²SCAN+rVV10, by Fröhlich's model and Feynman's solution of it, from the band masses, the Born charges and the vibrations at Γ, with the response to a field in r²SCAN", "program": "dft", "known_error": "In our tests on six simple semiconductors and halides, the electrons' coupling lay within 20% of the value that follows from measurements in five (listed by Devreese, arXiv:cond-mat/0004497) and was half of it in CuCl (whose measured phonon we took from memory), and holes, edges of d or f bands and compounds of Pb, Bi or Po weren't tested."}, "notes": ["Spin–orbit coupling is left out. Where an edge is made of the levels of Br, other than s levels, it can change that carrier's mass severalfold, and the other values change with the mass.", "Masses are in electron masses, at the polar phonons' energy from each band edge, and α is the Fröhlich coupling. The model leaves out short-range forces, which can trap a carrier whatever its α.", "Here k is in the reciprocal vectors of the cell that is given.", "The remaining notes are on the crystal's structure and ground state.", "The gap of a halide in r²SCAN+rVV10 is typically 25 to 35% too narrow, by our tests."], "caution": "Some of these results are doubtful; see the notes after them.", "structure": {"cell": {"a": 4.238, "c": 19.89}, "sites": [["Cs", "4e", 0, 0, 0.1697], ["Br", "4e", 0, 0, 0.44], ["F", "4e", 0, 0, 0.3158]], "relaxed_in": "r²SCAN+rVV10", "starting_structure": "a calculated one from the Materials Project"}, "values": {"electron_frohlich_coupling": 6.84, "electron_polaron_binding_meV": null, "electron_polaron_mass_m_e": null, "hole_frohlich_coupling": null, "hole_polaron_binding_meV": null, "hole_polaron_mass_m_e": null, "mean_longitudinal_polar_phonon_meV": 28}, "ground_state": {"method": "r²SCAN+rVV10", "program": "dft", "energy_above_hull_meV_per_atom": 0, "magnetic_order": "none"}, "notes_on_the_results": {"notes": ["ε∞ is 2.83 and ε₀ is 8.81, and 1/ε∞ − 1/ε₀, as a mean over directions, is 0.230. The longitudinal polar modes that screen most lie between 24 and 34 meV.", "Electrons, at the zone-boundary point k = (0, 0, 1): the conductivity mass is 1.6, and α uses ⟨√m⟩² = 1.7. Summed over the polar modes, α is 6.84, and with a mean phonon of 27 meV the length √(ħ/2mω) is 9.1 Å. The polaron is bound by 212 meV, and its mass is 29. The polaron's binding and mass count as no value, since so strongly coupled a carrier may well trap itself and hop, which a large polaron's model doesn't describe.", "Holes, at the zone-boundary point k = (0.5, 0, 0.5): the conductivity mass is 3.4, and α uses ⟨√m⟩² = 5.7. Summed over the polar modes, α is 11.74, and with a mean phonon of 29 meV the length √(ħ/2mω) is 4.8 Å. The polaron is bound by 508 meV, and its mass is 27000. With the band's anisotropy, the coupling is taken to add to the polaron's mass as α = 25.68 would in a round band. By direction and band, the masses run from about 0.99 to 460 or more, so one mass stands for them only roughly. The polaron's binding and mass are unsure, since so strongly coupled a carrier may well trap itself and hop, which a large polaron's model doesn't describe. None of these numbers for the holes counts as a value, since in some directions their band turns back short of the energy at which its mass is fitted, which can make the conductivity mass several times too light."]}, "run_times": {"this_property": ["r²SCAN+rVV10 finite-difference Γ-point phonons with their ground state (6 atoms, 100 k-points): 17 s on 16 vCPUs (AMD EPYC).", "r²SCAN DFPT permittivity and Born charges with their ground state (6 atoms, 100 k-points, further k-points of its own for the field's response): 11 s on 4 vCPUs (AMD EPYC).", "r²SCAN+rVV10 single point with band energies, 2 runs (6 atoms, 64 k-points): 10 s (bands at 49 k-points) and 13 s (bands at 105 k-points) on 4 vCPUs (AMD EPYC).", "Together these used 6.8 vCPU-minutes."]}}